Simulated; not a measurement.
{"formula": "Ag2HfTe3", "space_group": "C2/m", "property": "electric field gradients and quadrupole couplings", "method": {"name": "r²SCAN+rVV10", "program": "dft", "known_error": "In our tests on 74 crystals, 83 quadrupole couplings of various elements lay typically 10% from the measured ones, and within 25% four times in five, though small ones can be far off."}, "notes": ["The gradients are for atoms at rest. Vzz is the tensor's principal value of largest size. A coupling is the size of eQVzz/h, for the isotope's tabulated quadrupole moment Q (Stone, IAEA, INDC(NDS)-0833, 2021). A site's number counts its element's sites in the structure's order.", "Spin–orbit coupling is left out, which can move the gradients at and beside Hf and Te. In our tests it moved some heavy elements' by next to nothing, and Bi's in Bi₂Se₃ by over half.", "The remaining notes are on the crystal's structure and ground state.", "r²SCAN+rVV10 puts Cu's and Ag's filled d levels too high, so such a compound's gap is typically 0.6 to 1.1 eV too narrow, and can close.", "With spin–orbit coupling a gap in r²SCAN+rVV10 is usually too narrow, so it needn't be nearer the real one than the gap without."], "caution": "Some of these results are doubtful; see the notes after them.", "values": {"sites": {"Ag1": {"Vzz_1e21_V_per_m2": 4.33, "asymmetry": 0.11}, "Ag2": {"Vzz_1e21_V_per_m2": -7.35, "asymmetry": 0.11}, "Hf": {"Vzz_1e21_V_per_m2": -12.8, "asymmetry": 0.24, "Vzz_axis": "at 19° to its shortest bond (to Te)", "isotope": "177Hf", "quadrupole_coupling_size_MHz": 1040, "highest_NQR_line_MHz": 222}, "Te1": {"Vzz_1e21_V_per_m2": 15.7, "asymmetry": 0.17}, "Te2": {"Vzz_1e21_V_per_m2": -11.6, "asymmetry": 0.91}, "Te3": {"Vzz_1e21_V_per_m2": -19.7, "asymmetry": 0.77}}}, "structure": {"cell": {"a": 20.942, "b": 4.199, "c": 7.515, "beta": 92.65}, "sites": [["Ag", "4i", 0.0392, 0, 0.1588], ["Ag", "4i", 0.2924, 0, 0.5482], ["Hf", "4i", 0.353, 0, 0.9353], ["Te", "4i", 0.0976, 0, 0.8335], ["Te", "4i", 0.2426, 0, 0.1958], ["Te", "4i", 0.4217, 0, 0.627]], "relaxed_in": "r²SCAN+rVV10", "starting_structure": "a calculated one, made by putting other elements into a structure from the Materials Project or the Crystallography Open Database and relaxing it with the learned potential PET-OMat"}, "ground_state": {"method": "r²SCAN+rVV10", "program": "dft", "energy_above_hull_meV_per_atom": 23, "magnetic_order": "none"}, "notes_on_the_results": {"notes": ["Where the asymmetry is near 1, Vzz's sign and axis say little."]}, "run_times": {"this_property": ["r²SCAN+rVV10 single point with electric field gradients (12 atoms, 135 k-points): 23 s on 16 vCPUs (AMD EPYC)."]}}